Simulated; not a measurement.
{"formula": "CdPuO4(OH)2", "space_group": "P1", "property": "refractive index and optical absorption", "method": {"name": "r²SCAN by independent particles, moved to HSE06's gap, without excitons, local fields, phonons or spin–orbit coupling", "program": "dft", "known_error": "In our tests on 54 crystals with direct gaps over 1.2 eV, it missed the refractive index measured below the gap by 3% on average, while Abbe numbers were about a quarter too high, and absorption near the edge was often only half the measured."}, "notes": ["The onsets share the error of HSE06's gap. In our three tests on gaps that end in an empty f level, HSE06 without spin–orbit coupling lay 0 to 1.1 eV above the measured optical gap.", "Coordinates of k are in the reciprocal axes of the conventional cell.", "The remaining notes are on the crystal's structure and ground state.", "Where empty 5f levels set the gap, that in r²SCAN can be far narrower than a hybrid functional's, and we haven't tested it against measurement.", "With spin–orbit coupling a gap in r²SCAN is usually too narrow, so it needn't be nearer the real one than the gap without."], "caution": "Some of these results are doubtful; see the notes after them.", "structure": {"cell": {"a": 5.273, "b": 5.405, "c": 5.847, "alpha": 62.08, "beta": 89.26, "gamma": 62.31}, "sites": [["Cd", "1a", 0, 0, 0], ["Pu", "1a", 0.4917, 0.9973, 0.4938], ["O", "1a", 0.0699, 0.513, 0.2076], ["O", "1a", 0.2478, 0.8932, 0.6912], ["O", "1a", 0.4339, 0.8369, 0.2957], ["O", "1a", 0.5874, 0.1103, 0.7129], ["O", "1a", 0.6955, 0.15, 0.2679], ["O", "1a", 0.9042, 0.492, 0.7715], ["H", "1a", 0.8962, 0.5275, 0.2715], ["H", "1a", 0.988, 0.51, 0.9077]], "relaxed_in": "r²SCAN", "starting_structure": "a calculated one from the Alexandria database"}, "values": {"refractive_index_at_long_wavelengths": 2.07, "electronic_permittivity": 4.29, "refractive_index_at_589_nm": 2.19, "refractive_index_at_589_nm_by_polarisation": {"at 61° from b": 1.91, "at 29° from b": 2.27, "at 37° from c": 2.36}, "birefringence_at_long_wavelengths": 0.385, "birefringence_at_589_nm": 0.448, "abbe_number": null, "onset_of_direct_absorption_at_1_per_μm_eV": 2.55, "onset_above_band_gap_eV": 0.01, "onset_of_direct_absorption_at_10_per_μm_eV": 3.52, "direct_absorption_at_589_nm_per_μm": 0, "efficiency_of_an_ideal_solar_cell_0.5_μm_thick_by_direct_absorption_percent": 10.6}, "ground_state": {"method": "r²SCAN", "program": "dft", "energy_above_hull_meV_per_atom": 149, "magnetic_order": "none"}, "notes_on_the_results": {"notes": ["Every transition is moved up by 1.79 eV, which makes the least direct gap 2.55 eV, as in HSE06. That is also its band gap, to within 0.02 eV.", "The transition across r²SCAN's least direct gap, at the zone-boundary point k = (0.5, 0.5, 0), is forbidden or nearly so: its Kane energy 2|p|²/m is under 0.01 eV. No transition at that point up to 3.0 eV higher has a mean Kane energy of 1 eV.", "Some polarisation reaches 1 per μm at 2.55 eV, and at 2.64 eV all of them do, a spread of 0.09 eV. The first polarisation lies at 33° from c and the last at 51° from b, 90° apart.", "Up to 10 eV, the mean ε₂, smoothed by 0.1 eV, has 5 peaks, of which the lowest in energy and the most prominent are 0.66 at 2.7 eV, 5.0 at 4.2 eV, 4.8 at 7.1 eV and 3.7 at 9.0 eV.", "The mean index rises by 0.2180 from 656 to 486 nm, for an Abbe number of 5.5, which doesn't count, since the crystal absorbs at or near those wavelengths.", "Sunlight (AM1.5G) offers 5.7 mA/cm² above the band gap of 2.54 eV, of which a film 500 nm thick on a mirror, with no reflection at its front, absorbs 5.1. With only the radiative loss of a perfect absorber with that gap, a film's efficiency would be 10.6%. That is as uncertain as the absorption near the edge.", "The shift exceeds the gap that it corrects, so the strength of the absorption near the edge is uncertain. If p, d or f levels of Pu form a band edge, spin–orbit coupling mixes them, which can brighten a weak or forbidden transition, though not one that parity forbids, and can shrink the spread between polarisations. r²SCAN misplaces the f levels of Pu, so the transitions from or to them are unreliable.", "Spin–orbit coupling, which is left out, narrows the least direct gap by 0.37 eV, and may move the onsets by as much. A solar cell's efficiency could be far from this one."]}, "run_times": {"this_property": ["HSE06 single point with band energies (10 atoms, 5×5×5 k-mesh, bands at 9 k-points): 86 s on 16 vCPUs (AMD EPYC).", "r²SCAN single point with independent-particle optics, 2 runs (10 atoms, 294 k-points): 23 s (1 k-point for the optics, 26 empty bands) and 54 s (41 empty bands, k·p interpolation between the k-points) on 16 vCPUs.", "Together these used 43 vCPU-minutes."]}}